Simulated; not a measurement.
{"material": "amorphous Sr₀.₇Zr₀.₃O₁.₃ on monolayer WS₂", "family": "amorphous insulators on monolayer channels", "design": {"channel": "WS2", "host": "Sr", "guest": "Zr", "share": 0.3, "nitrogen": 0}, "what": "one periodic stack of amorphous Sr₀.₇Zr₀.₃O₁.₃ and monolayer WS₂, with two interfaces", "formula": "Sr33W12Zr14H8O65S24", "method": "A stack is periodic, with one perfect trigonal prismatic sheet of 12 formula units between the two faces of a film of the insulator. The film was melted and quenched alone by the learned potential PET-MAD, with every mass set to 25 u, and four hydrogens on each face, which extra anions balance (two H₂O in an oxide). Restraints kept it within 21 Å, the anions apart, and each hydrogen on an anion near its face. That potential, with D3's dispersion, laid the sheet on the film and set the stack's height. Then r²SCAN+rVV10 relaxed its atoms for up to about eight steps at Γ, and r²SCAN at one other k-point lined up the sheet and the film's middle by the potentials at their atoms. The insulator's edges are medians over 6 cells of the glass alone, which PET-MAD quenched and r²SCAN relaxed. They are from PBE0 with 1/ε∞ of exact exchange, in one snapshot of PET-MAD's zero-point and 300 K vibrations. The sheet is cut from the 2H crystal, as r²SCAN+rVV10 relaxes that. Its edges are the free sheet's in HSE06, each moved as spin–orbit coupling moves r²SCAN's. The code is our DFT code, but for the crystal, the spin–orbit shifts and the glass's ε∞, which are VASP's.", "check_against_measurements": {"summary": "This method failed its check, against 20 barriers for holes by photoemission on MoS₂ and WS₂ of one or more layers. A change of insulator was 1.31 eV off (root mean square), where 0.5 was allowed and predicting no change gives 1.28. The values were 1.0 eV off, and the worst, one each of TiO₂ and ZnO, 2.5 eV. Three changes of channel on silica were 0.95 eV off, against 0.57. Six conduction edges by internal photoemission were from 0.4 eV too low to 1.4 eV too high. These figures are from before hydrogen was tethered to the anions in the melt. The channel's gap, which the barrier for electrons subtracts, is unchecked, as are the density, the permittivity and the bonds.", "properties": {}}, "caveats": ["The barriers rest on the dipoles of the film's faces, which the potential and the assumed amount of hydrogen set, and the standard errors leave that out. The potential feels no long-range field, and nothing keeps a film unpolarised. So a stack's barriers are for the film's middle, between faces whose own can differ by 2 eV. An insulator that is grown on a sheet may meet it quite differently, and its screening of the sheet's gap isn't included.", "A stack has a gap if r²SCAN gives it over 0.3 eV at its one k-point. The others are averaged in, and the mean is unsound if they are the majority.", "By our own rule, a cell is partly crystallised if its cations' strongest Bragg peak is over half a perfect crystal's. Glassy ones have 0.15 to 0.4 of it, and some lie between.", "The hybrid's gaps of these glasses can miss those of real films by about 2 eV either way. Silica's is 9.9 eV against a measured 8.9 (Afanas'ev and Stesmans, 2000).", "The quick quench leaves defects in some films, such as molecules of water, or silicon with under four anions."], "this_stack": {"electron_barrier_ev": 3.382, "hole_barrier_ev": -0.384, "r2scan_gap_at_one_k_point_ev": 0.792}, "mean_of_all_stacks": {"electron_barrier_ev": 3.346, "hole_barrier_ev": -0.35, "percent_with_a_gap": 86.667}, "partly_crystallised": false, "strongest_bragg_peak_of_the_cations": 0.316, "closest_pair_across_without_hydrogen": {"atoms": "S–O", "angstrom": 2.73}, "hydrogens_on_no_anion": 0, "oxygens_with_two_or_more_hydrogens": 0, "quench_ps": 14.1, "structure_from_learned_potential": {"lattice_angstrom": [[10.97, 0.0, 0.0], [-5.485, 9.5, 0.0], [0.0, 0.0, 26.108]], "sites_fractional": [["W", 0.1889, 0.6766, 0.0524], ["S", 0.8564, 0.3415, 0.9913], ["S", 0.8549, 0.3435, 0.1114], ["W", 0.3558, 0.0095, 0.0515], ["S", 0.0246, 0.6775, 0.9916], ["S", 0.0212, 0.6758, 0.1116], ["W", 0.1892, 0.176, 0.0527], ["S", 0.8565, 0.844, 0.9921], ["S", 0.856, 0.8424, 0.1109], ["W", 0.3561, 0.5098, 0.0523], ["S", 0.0247, 0.1788, 0.9934], ["S", 0.0226, 0.1777, 0.1122], ["W", 0.5215, 0.8428, 0.052], ["S", 0.1901, 0.5104, 0.9928], ["S", 0.1898, 0.5102, 0.1124], ["W", 0.5221, 0.3414, 0.0513], ["S", 0.1893, 0.0106, 0.9918], ["S", 0.19, 0.0093, 0.1116], ["W", 0.6892, 0.6764, 0.0512], ["S", 0.3545, 0.342, 0.9927], ["S", 0.3568, 0.3431, 0.1121], ["W", 0.8572, 0.0106, 0.0523], ["S", 0.5222, 0.6776, 0.9925], ["S", 0.5234, 0.6765, 0.1113], ["W", 0.6892, 0.1768, 0.0516], ["S", 0.3548, 0.8418, 0.9923], ["S", 0.3561, 0.8442, 0.1119], ["W", 0.8575, 0.5098, 0.0507], ["S", 0.5222, 0.1749, 0.9915], ["S", 0.5225, 0.1762, 0.1113], ["W", 0.0234, 0.843, 0.0517], ["S", 0.6892, 0.5098, 0.9914], ["S", 0.6901, 0.5083, 0.1096], ["W", 0.0227, 0.344, 0.0524], ["S", 0.6897, 0.0088, 0.9928], ["S", 0.6896, 0.0105, 0.1116], ["O", 0.9575, 0.74, 0.6408], ["O", 0.8485, 0.5616, 0.7221], ["O", 0.6739, 0.6602, 0.6837], ["Sr", 0.2198, 0.42, 0.4942], ["O", 0.6822, 0.6214, 0.2192], ["O", 0.0277, 0.6621, 0.3512], ["Sr", 0.4763, 0.0462, 0.4337], ["Sr", 0.8907, 0.1949, 0.4477], ["O", 0.6865, 0.9338, 0.4528], ["O", 0.8257, 0.3976, 0.6338], ["Sr", 0.432, 0.1488, 0.6233], ["O", 0.3071, 0.7206, 0.7559], ["O", 0.47, 0.5975, 0.503], ["O", 0.0063, 0.4125, 0.7465], ["O", 0.304, 0.5704, 0.6307], ["Sr", 0.4222, 0.7319, 0.8447], ["Sr", 0.7522, 0.112, 0.875], ["O", 0.1545, 0.503, 0.8634], ["O", 0.3897, 0.2713, 0.3953], ["O", 0.5504, 0.1417, 0.703], ["Sr", 0.8304, 0.8855, 0.6373], ["O", 0.5745, 0.0736, 0.3466], ["O", 0.2237, 0.8476, 0.8594], ["O", 0.0407, 0.4603, 0.4578], ["Zr", 0.1676, 0.0756, 0.5422], ["O", 0.6173, 0.7418, 0.7902], ["O", 0.6338, 0.6714, 0.4142], ["O", 0.5364, 0.6803, 0.3171], ["Sr", 0.4995, 0.3595, 0.4837], ["O", 0.1812, 0.0873, 0.622], ["O", 0.7106, 0.2992, 0.2674], ["O", 0.0787, 0.6152, 0.5707], ["Zr", 0.7547, 0.6557, 0.7628], ["Sr", 0.4668, 0.2153, 0.3064], ["Sr", 0.112, 0.9334, 0.6945], ["Sr", 0.1485, 0.5249, 0.3673], ["Zr", 0.4886, 0.5032, 0.3577], ["Sr", 0.8323, 0.4846, 0.4123], ["O", 0.055, 0.076, 0.2174], ["O", 0.3719, 0.377, 0.2971], ["O", 0.9539, 0.0546, 0.8862], ["O", 0.8892, 0.6874, 0.82], ["Zr", 0.6436, 0.9809, 0.5321], ["O", 0.2414, 0.3539, 0.716], ["O", 0.9087, 0.8063, 0.2973], ["O", 0.0661, 0.047, 0.3587], ["O", 0.0938, 0.1563, 0.4719], ["Zr", 0.7594, 0.1895, 0.3126], ["Sr", 0.8078, 0.8882, 0.2271], ["Sr", 0.1043, 0.22, 0.2891], ["O", 0.6717, 0.2828, 0.4677], ["O", 0.4361, 0.5183, 0.8825], ["O", 0.1922, 0.8978, 0.548], ["O", 0.9489, 0.1443, 0.6798], ["Zr", 0.717, 0.934, 0.7585], ["Sr", 0.3735, 0.2577, 0.7578], ["O", 0.5345, 0.828, 0.2261], ["O", 0.5495, 0.9647, 0.7948], ["O", 0.135, 0.1813, 0.7965], ["Sr", 0.2024, 0.2904, 0.8785], ["Zr", 0.9915, 0.7386, 0.5637], ["O", 0.6557, 0.8383, 0.5725], ["Sr", 0.5033, 0.5686, 0.592], ["O", 0.6365, 0.2334, 0.8422], ["O", 0.8806, 0.8876, 0.7455], ["Zr", 0.2065, 0.1172, 0.419], ["Sr", 0.8112, 0.5555, 0.2811], ["Sr", 0.741, 0.3148, 0.7579], ["O", 0.1886, 0.4957, 0.2725], ["Sr", 0.7758, 0.8669, 0.3553], ["Sr", 0.4209, 0.8421, 0.3077], ["O", 0.366, 0.1907, 0.8613], ["O", 0.8298, 0.1621, 0.5417], ["O", 0.3186, 0.1152, 0.4851], ["O", 0.3567, 0.7636, 0.3976], ["Sr", 0.1699, 0.7451, 0.4642], ["Sr", 0.0708, 0.5752, 0.6675], ["O", 0.5025, 0.9666, 0.8955], ["O", 0.9057, 0.3115, 0.3623], ["Zr", 0.0385, 0.2483, 0.7465], ["Zr", 0.4385, 0.055, 0.8448], ["Sr", 0.5935, 0.4191, 0.8705], ["Zr", 0.4834, 0.7216, 0.4425], ["Zr", 0.4212, 0.9305, 0.7275], ["O", 0.2029, 0.934, 0.4053], ["Zr", 0.7419, 0.5268, 0.6489], ["Sr", 0.7399, 0.1492, 0.6445], ["O", 0.7508, 0.5949, 0.5728], ["Sr", 0.0537, 0.943, 0.8306], ["Zr", 0.0961, 0.8677, 0.3338], ["Sr", 0.0762, 0.6205, 0.8025], ["O", 0.3432, 0.5077, 0.4094], ["O", 0.5462, 0.0379, 0.5826], ["O", 0.9216, 0.6614, 0.4882], ["O", 0.4357, 0.8425, 0.4971], ["O", 0.2997, 0.3, 0.5522], ["O", 0.8397, 0.1327, 0.7864], ["O", 0.9606, 0.9183, 0.5502], ["Sr", 0.7598, 0.7554, 0.4975], ["Sr", 0.1734, 0.3059, 0.6299], ["Sr", 0.4243, 0.6055, 0.7138], ["O", 0.3086, 0.003, 0.7708], ["O", 0.5366, 0.391, 0.6434], ["O", 0.2877, 0.8785, 0.6674], ["Sr", 0.4352, 0.5675, 0.2349], ["O", 0.8294, 0.0618, 0.2904], ["Sr", 0.8574, 0.4044, 0.5368], ["O", 0.5943, 0.4595, 0.7813], ["O", 0.2679, 0.949, 0.2933], ["O", 0.6053, 0.9079, 0.6958], ["Sr", 0.334, 0.7894, 0.5876], ["O", 0.6487, 0.4625, 0.3495], ["H", 0.5175, 0.8688, 0.1963], ["H", 0.1295, 0.5134, 0.2502], ["H", 0.6853, 0.5844, 0.186], ["H", 0.1201, 0.0609, 0.1978], ["H", 0.438, 0.5438, 0.9179], ["H", 0.9327, 0.0076, 0.9188], ["H", 0.2231, 0.8272, 0.8954], ["H", 0.1425, 0.5189, 0.8989]]}, "structure_after_r2scan": {"lattice_angstrom": [[10.97, 0.0, 0.0], [-5.485, 9.5, 0.0], [0.0, 0.0, 26.108]], "sites_fractional": [["W", 0.2272, 0.6914, 0.0534], ["S", 0.8935, 0.3559, 0.9919], ["S", 0.8918, 0.3568, 0.1126], ["W", 0.3924, 0.0227, 0.0521], ["S", 0.0613, 0.6912, 0.9925], ["S", 0.0583, 0.6889, 0.1128], ["W", 0.226, 0.1899, 0.0537], ["S", 0.8938, 0.8573, 0.9926], ["S", 0.8919, 0.8558, 0.1124], ["W", 0.3932, 0.5235, 0.0531], ["S", 0.0619, 0.1922, 0.9935], ["S", 0.0591, 0.1906, 0.1136], ["W", 0.5575, 0.8568, 0.0525], ["S", 0.2266, 0.5241, 0.9933], ["S", 0.2265, 0.5236, 0.1135], ["W", 0.5588, 0.355, 0.0521], ["S", 0.2253, 0.0238, 0.9924], ["S", 0.2264, 0.0227, 0.1132], ["W", 0.7257, 0.69, 0.0519], ["S", 0.3913, 0.3555, 0.993], ["S", 0.3943, 0.357, 0.1133], ["W", 0.8937, 0.0245, 0.0529], ["S", 0.5588, 0.6908, 0.9925], ["S", 0.5603, 0.6912, 0.1125], ["W", 0.7255, 0.1904, 0.0523], ["S", 0.3918, 0.8563, 0.9918], ["S", 0.3928, 0.8582, 0.1131], ["W", 0.8932, 0.5229, 0.0518], ["S", 0.5582, 0.1881, 0.9914], ["S", 0.5589, 0.1893, 0.1125], ["W", 0.0599, 0.8568, 0.0529], ["S", 0.7256, 0.5227, 0.9916], ["S", 0.7266, 0.5222, 0.111], ["W", 0.0593, 0.3567, 0.0531], ["S", 0.7255, 0.0229, 0.9926], ["S", 0.7256, 0.0238, 0.1126], ["O", 0.9473, 0.7341, 0.6399], ["O", 0.8406, 0.561, 0.7222], ["O", 0.6642, 0.6582, 0.6827], ["Sr", 0.211, 0.4181, 0.4951], ["O", 0.6654, 0.6089, 0.2189], ["O", 0.0193, 0.6574, 0.3494], ["Sr", 0.4681, 0.044, 0.434], ["Sr", 0.8818, 0.1893, 0.4472], ["O", 0.6744, 0.9257, 0.4519], ["O", 0.8154, 0.3938, 0.6338], ["Sr", 0.418, 0.1406, 0.6211], ["O", 0.2972, 0.7246, 0.7575], ["O", 0.4614, 0.5924, 0.5032], ["O", 0.9988, 0.4097, 0.747], ["O", 0.2912, 0.5671, 0.6295], ["Sr", 0.4135, 0.7336, 0.8422], ["Sr", 0.7314, 0.1037, 0.8686], ["O", 0.1477, 0.5093, 0.8636], ["O", 0.3815, 0.2678, 0.3956], ["O", 0.5426, 0.1423, 0.7021], ["Sr", 0.8213, 0.8818, 0.6353], ["O", 0.5659, 0.0714, 0.3456], ["O", 0.2017, 0.8545, 0.8588], ["O", 0.0307, 0.4556, 0.4567], ["Zr", 0.1572, 0.0711, 0.5418], ["O", 0.6061, 0.7376, 0.788], ["O", 0.6226, 0.6613, 0.4141], ["O", 0.524, 0.675, 0.3179], ["Sr", 0.4895, 0.3557, 0.4842], ["O", 0.1666, 0.0825, 0.6225], ["O", 0.7045, 0.2952, 0.2649], ["O", 0.0691, 0.6109, 0.5697], ["Zr", 0.741, 0.652, 0.7612], ["Sr", 0.4591, 0.2137, 0.3065], ["Sr", 0.0995, 0.9269, 0.6939], ["Sr", 0.1382, 0.5163, 0.3668], ["Zr", 0.4787, 0.4969, 0.3592], ["Sr", 0.8227, 0.4788, 0.412], ["O", 0.0415, 0.0566, 0.2122], ["O", 0.3603, 0.3712, 0.2978], ["O", 0.9467, 0.0679, 0.8879], ["O", 0.8595, 0.6712, 0.8234], ["Zr", 0.6319, 0.9734, 0.531], ["O", 0.2299, 0.354, 0.7124], ["O", 0.8977, 0.8033, 0.2977], ["O", 0.0561, 0.0422, 0.3595], ["O", 0.087, 0.1543, 0.4725], ["Zr", 0.7506, 0.185, 0.3113], ["Sr", 0.7913, 0.8748, 0.2296], ["Sr", 0.0929, 0.2057, 0.2875], ["O", 0.6628, 0.2804, 0.4669], ["O", 0.4311, 0.525, 0.8837], ["O", 0.1838, 0.8955, 0.5485], ["O", 0.9345, 0.1381, 0.6794], ["Zr", 0.7071, 0.9306, 0.7564], ["Sr", 0.3799, 0.2636, 0.7408], ["O", 0.5227, 0.8211, 0.2256], ["O", 0.5511, 0.9626, 0.7954], ["O", 0.1311, 0.1766, 0.7932], ["Sr", 0.1987, 0.2949, 0.8721], ["Zr", 0.9829, 0.7349, 0.5629], ["O", 0.6439, 0.8321, 0.572], ["Sr", 0.4903, 0.5598, 0.5923], ["O", 0.6198, 0.2335, 0.841], ["O", 0.8721, 0.8806, 0.747], ["Zr", 0.1979, 0.1131, 0.4195], ["Sr", 0.804, 0.5509, 0.282], ["Sr", 0.7337, 0.3132, 0.7567], ["O", 0.1656, 0.4708, 0.2703], ["Sr", 0.7637, 0.8616, 0.3575], ["Sr", 0.4107, 0.841, 0.3091], ["O", 0.3573, 0.1929, 0.8749], ["O", 0.8176, 0.1557, 0.54], ["O", 0.309, 0.111, 0.4849], ["O", 0.3467, 0.7573, 0.3969], ["Sr", 0.1604, 0.7384, 0.4638], ["Sr", 0.0588, 0.5698, 0.6667], ["O", 0.4862, 0.966, 0.8967], ["O", 0.8935, 0.3057, 0.3615], ["Zr", 0.0307, 0.2449, 0.7447], ["Zr", 0.4173, 0.0623, 0.8479], ["Sr", 0.5928, 0.4321, 0.8665], ["Zr", 0.4726, 0.7154, 0.4425], ["Zr", 0.4178, 0.935, 0.7292], ["O", 0.1925, 0.9282, 0.4053], ["Zr", 0.7321, 0.5227, 0.6488], ["Sr", 0.7266, 0.1443, 0.6428], ["O", 0.7383, 0.5874, 0.5732], ["Sr", 0.0242, 0.938, 0.8294], ["Zr", 0.0859, 0.8632, 0.3345], ["Sr", 0.0622, 0.6193, 0.8015], ["O", 0.3327, 0.5014, 0.4102], ["O", 0.5358, 0.0343, 0.5805], ["O", 0.9116, 0.6561, 0.4882], ["O", 0.4247, 0.8359, 0.4965], ["O", 0.2928, 0.2958, 0.553], ["O", 0.835, 0.1276, 0.7849], ["O", 0.9504, 0.9127, 0.5492], ["Sr", 0.747, 0.7457, 0.4979], ["Sr", 0.1553, 0.3003, 0.6276], ["Sr", 0.4103, 0.6068, 0.7123], ["O", 0.3173, 0.0185, 0.7744], ["O", 0.5255, 0.3827, 0.6484], ["O", 0.284, 0.8833, 0.6691], ["Sr", 0.4203, 0.5604, 0.2385], ["O", 0.8186, 0.0551, 0.2898], ["Sr", 0.8471, 0.4006, 0.5359], ["O", 0.577, 0.4555, 0.7783], ["O", 0.256, 0.949, 0.2926], ["O", 0.5905, 0.9052, 0.695], ["Sr", 0.3246, 0.7865, 0.588], ["O", 0.6377, 0.4552, 0.3484], ["H", 0.5081, 0.8715, 0.1983], ["H", 0.0995, 0.4865, 0.2512], ["H", 0.6671, 0.559, 0.1889], ["H", 0.1046, 0.0194, 0.2102], ["H", 0.4233, 0.5471, 0.9187], ["H", 0.9254, 0.0227, 0.9209], ["H", 0.1957, 0.8263, 0.8941], ["H", 0.1355, 0.526, 0.899]]}, "definitions": "The barrier for holes is the channel's valence edge less the insulator's, and that for electrons is the insulator's conduction edge less the channel's. By our own rule, the glass's valence edge passes over one filled level for every 20 anions, which in oxides usually puts it 0.2 to 0.7 eV under the highest, and with nitrogen can put it further. Its conduction edge passes over up to as many empty levels that are spread over fewer than ten atoms.", "run_times": ["r²SCAN and HSE06 on the channel in our DFT code, 2 runs (3 to 12 atoms): 22 to 28 s each on 16 vCPUs (AMD EPYC, Intel Xeon).", "melt, quench and vibrations of the glass with PET-MAD, 6 runs (99 atoms): 1,698 to 3,676 s each on 4 vCPUs (AMD EPYC).", "r²SCAN relaxation of the glass in our DFT code, 6 runs (99 atoms): 137 to 946 s each on 16 vCPUs (AMD EPYC, Intel Xeon).", "levels of the glass in our DFT code, once with HSE06 and twice with dielectric-dependent PBE0, 6 runs (99 atoms): 280 to 644 s each on 16 vCPUs (AMD EPYC, Intel Xeon).", "melt and quench of the film with PET-MAD, 16 runs (120 atoms): 625 to 4,192 s each on 4 vCPUs (AMD EPYC, Intel Xeon).", "relaxation of the sheet on the film with PET-MAD and D3, 16 runs (156 atoms): 292 to 916 s each on 4 vCPUs (AMD EPYC).", "r²SCAN+rVV10 relaxation of the stack in our DFT code, 15 runs (156 atoms): 89 to 146 s each on 16 vCPUs (AMD EPYC, Intel Xeon).", "r²SCAN+rVV10 relaxation of the stack in our DFT code, with no result as it stopped with an error, 2 runs: 159 to 172 s each on 16 vCPUs (AMD EPYC)."]}